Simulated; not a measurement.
{"material": "amorphous SiO₂/largely crystalline HfO₂ with an oxide layer of 75% Ti and 25% Te", "family": "dipole layers between amorphous silica and largely crystalline hafnia", "design": {"dopant": "Ti", "codopant": "Te", "share": 25}, "added_cations_1e14_per_cm2": {"Te": 1.81, "Ti": 5.44}, "method": "Learned potentials made this structure. NEP89 quenched the two films, and PET-MAD relaxed them, and then, with every mass set to 25 u, melted the middle of the stack at 5000 K, held it at 3200 K for 4.5 ps, cooled it to 1400 K in 9 ps and then to 100 K, and relaxed it. r²SCAN at 500 eV (PAW, Γ point, dipole correction) then relaxed it for up to 12 steps, towards 0.12 eV/Å. Atoms tagged 0 stayed where the potentials put them, and those tagged 2 moved as one body. The undoped stacks' and crystalline oxides' values were calculated beforehand in the DFT code, with the same PAW files. A threshold shift is the vacuum step of a blank, which is the same stack with a layer of HfO₂, less this stack's.", "check_against_measurements": "This method missed its check: for six elements, differences between mean shifts were 0.32 V off, where 0.25 was allowed and predicting no change gives 0.44. That supports a large change's direction, and not its size. The other quantities are unchecked. No measured shift was compared for Te. Measured with Ti alone, in other stacks: about +0.25 V for 1 nm of its oxide (Maeng et al., Applied Physics Letters 96, 082905, 2010).", "limits": "There is no silicon channel, gate metal or fixed charge, and the layer was put at the interface by hand. The potentials have no explicit long-range electrostatics. PET-MAD's energies favour large dipoles more than r²SCAN's do, so it probably exaggerates differences between layers. The slab's free faces can set its gap. The melt's height is fixed by an assumed volume for each oxide, which the added thickness mostly repeats.", "note": "This is one small glass. Its step scatters from glass to glass by 0.6 to 1.2 V, depending on the layer, so only the mean of many is a prediction. A state's shares are as the DFT code divides it among the atoms, and another division would give other shares.", "zero_of_the_shifts": "The blank only adds HfO₂ to HfO₂, which should shift nothing, yet its vacuum step lies 0.26 ± 0.05 V from that of the stack with no layer, for an unknown cause. So the zero of these shifts is unsure by about that much, and those from the blank were mostly more negative than the measured ones.", "threshold_shift_of_all_cells_V": {"mean": -0.373, "standard_error": 0.063, "cells": 126, "mean_from_the_stack_with_no_layer": -0.104}, "r2SCAN": {"vacuum_step_hafnia_less_silica_eV": -1.401, "slab_gap_eV": 2.874, "highest_filled_state_shares": {"O": 0.72, "Si": 0.02, "Hf": 0.02, "Ti": 0.0, "Te": 0.24}, "lowest_empty_state_shares": {"O": 0.2, "Si": 0.0, "Hf": 0.04, "Ti": 0.76, "Te": 0.0}, "threshold_shift_V": 0.403, "largest_force_left_eV_per_angstrom": 0.484, "dopants": {"Te": {"effective_coordination_number": 3.46, "oxygen_bond_angstrom": 1.934, "share_of_its_oxygens_on_Si": 0.43, "share_of_its_oxygens_on_Hf": 0.43}, "Ti": {"effective_coordination_number": 4.3, "oxygen_bond_angstrom": 1.865, "share_of_its_oxygens_on_Si": 0.5, "share_of_its_oxygens_on_Hf": 0.42}}, "Si_O_Si_bridges": 39, "oxygens_on_one_Si": 18, "O_O_bonds": 0}, "structure_from_the_learned_potentials": {"cell_angstrom": [10.5, 10.5, 29.0], "elements": "O O Si Si Si Si O Si O O O Si O O O O O O O O Si Si Si Si O O O O O O O Si O O O O O O Si O Si O O O Si Si Si Si O O Si Si Si O O O Si O O O O O O Si Si Si O O O O O O Hf O O O Hf O Hf O O Hf Hf O Hf O O O O Hf O Hf Hf O O O O O O O O O O O O O O O O Hf O O Hf Hf O Hf O O O O Hf Hf Hf O Hf Hf Hf Hf O O O O O O Hf O O O O Hf Hf O O Hf O Ti O O O Ti O O Te O Ti Ti O O O O O Ti O Te O Ti O O", "tags": "010000111110011101010010010000100010011011011011111011111011000100110000112111222221222122211122112221212111111212222112121212211211222112112121111111111111111111111111", "positions_angstrom": [[1.488, 1.186, 6.867], [4.407, 9.894, 10.452], [5.208, 3.607, 6.211], [2.001, 6.512, 8.432], [0.108, 1.765, 7.561], [2.524, 10.424, 6.641], [9.116, 7.708, 12.736], [10.418, 3.008, 10.172], [2.091, 6.764, 16.214], [2.664, 0.98, 11.761], [6.968, 4.11, 14.269], [10.142, 4.735, 7.861], [2.964, 9.984, 8.159], [9.598, 9.639, 10.589], [3.187, 6.115, 11.994], [6.632, 2.317, 12.265], [0.076, 7.246, 5.067], [7.389, 9.095, 11.106], [6.92, 10.474, 6.079], [4.267, 10.104, 13.241], [5.449, 0.636, 6.413], [6.545, 5.991, 6.352], [4.324, 5.035, 11.586], [3.738, 6.014, 6.076], [5.057, 3.62, 7.827], [6.738, 3.792, 9.761], [7.717, 6.801, 5.596], [5.443, 2.107, 5.734], [2.614, 6.814, 5.243], [1.752, 9.341, 5.709], [2.435, 7.262, 9.748], [5.653, 4.68, 8.89], [9.348, 0.839, 7.052], [1.266, 7.563, 7.435], [7.646, 0.959, 9.865], [9.539, 5.99, 7.04], [3.376, 6.123, 7.661], [2.518, 8.747, 11.892], [7.051, 7.786, 15.985], [9.103, 8.836, 6.182], [3.492, 10.066, 11.841], [0.082, 1.728, 9.163], [10.342, 3.314, 7.081], [3.824, 3.477, 11.575], [6.026, 5.496, 14.207], [9.23, 7.217, 5.996], [2.88, 2.324, 10.86], [6.469, 2.568, 13.837], [4.735, 5.353, 10.036], [9.583, 4.178, 9.319], [1.144, 8.065, 16.316], [4.172, 0.146, 9.038], [2.238, 7.252, 11.33], [7.062, 6.615, 14.782], [0.284, 2.673, 14.811], [8.96, 10.23, 13.16], [8.818, 9.126, 11.98], [7.96, 9.428, 8.276], [3.577, 1.673, 9.524], [9.312, 2.742, 11.332], [6.523, 4.466, 5.785], [3.907, 4.44, 5.648], [3.986, 0.092, 5.893], [8.123, 9.901, 9.836], [1.427, 7.761, 5.819], [8.323, 10.082, 6.85], [5.531, 5.359, 12.65], [0.705, 6.822, 11.598], [5.176, 6.732, 5.885], [1.083, 5.178, 8.472], [6.45, 5.825, 8.003], [5.37, 0.556, 8.033], [7.524, 1.546, 19.776], [3.952, 8.568, 18.369], [7.441, 4.162, 22.111], [9.201, 5.555, 20.264], [9.079, 3.718, 14.773], [2.255, 5.576, 20.211], [7.441, 7.943, 23.49], [0.446, 6.696, 21.908], [3.941, 4.168, 22.12], [5.692, 5.278, 22.394], [3.939, 7.946, 23.495], [0.43, 0.198, 18.394], [5.691, 0.034, 22.402], [0.441, 4.167, 22.12], [9.191, 1.397, 23.882], [3.967, 3.566, 18.891], [2.19, 1.402, 23.89], [3.941, 2.698, 23.514], [5.691, 1.399, 23.88], [0.413, 6.914, 19.748], [7.472, 6.841, 19.787], [0.395, 2.949, 18.107], [2.191, 9.094, 23.926], [2.191, 3.846, 23.933], [7.45, 5.458, 18.362], [2.097, 8.09, 19.932], [9.187, 3.842, 23.932], [0.444, 9.421, 22.11], [3.933, 1.449, 21.927], [9.293, 10.497, 16.282], [2.19, 6.652, 23.873], [3.856, 0.584, 18.345], [7.44, 1.444, 21.925], [5.407, 3.081, 16.862], [2.202, 0.327, 20.3], [5.628, 5.617, 20.203], [2.11, 9.423, 16.371], [5.904, 4.069, 18.57], [5.854, 2.722, 20.098], [3.929, 6.697, 21.909], [9.165, 9.522, 18.166], [0.443, 7.944, 23.494], [5.693, 9.09, 23.922], [2.191, 0.04, 22.407], [7.441, 9.417, 22.103], [5.691, 7.516, 16.809], [7.736, 1.854, 14.627], [3.939, 9.421, 22.11], [2.224, 9.646, 18.605], [0.441, 2.697, 23.514], [3.891, 1.854, 19.92], [9.192, 6.647, 23.862], [0.365, 1.639, 19.822], [9.191, 5.278, 22.394], [2.191, 5.284, 22.398], [3.941, 6.948, 19.719], [5.569, 0.251, 20.249], [5.694, 3.844, 23.932], [4.735, 5.433, 15.18], [9.128, 4.395, 16.478], [5.689, 6.65, 23.86], [0.443, 1.449, 21.927], [7.441, 2.695, 23.51], [7.591, 2.886, 18.26], [9.148, 8.058, 19.669], [9.19, 9.087, 23.92], [2.597, 3.011, 16.684], [9.207, 4.228, 18.517], [9.192, 0.034, 22.403], [2.668, 1.117, 15.031], [7.439, 6.69, 21.906], [2.114, 4.247, 18.531], [5.932, 8.179, 19.689], [8.288, 10.489, 14.848], [2.017, 2.836, 20.03], [9.222, 2.801, 20.085], [0.434, 5.494, 18.362], [4.023, 6.756, 16.238], [7.236, 10.418, 18.336], [8.178, 7.991, 17.145], [1.206, 1.731, 16.163], [4.98, 2.361, 14.32], [7.57, 2.527, 10.735], [4.322, 2.022, 16.005], [7.104, 9.179, 15.099], [1.451, 3.149, 10.706], [9.6, 5.219, 13.599], [9.14, 0.236, 20.177], [10.481, 8.106, 15.185], [3.701, 9.882, 15.0], [3.945, 8.105, 14.998], [0.132, 6.81, 13.512], [3.777, 5.864, 18.02], [5.482, 9.733, 18.709], [4.91, 0.215, 16.047], [0.515, 8.219, 17.862]]}, "structure_after_r2SCAN": {"cell_angstrom": [10.5, 10.5, 29.0], "elements": "O O Si Si Si Si O Si O O O Si O O O O O O O O Si Si Si Si O O O O O O O Si O O O O O O Si O Si O O O Si Si Si Si O O Si Si Si O O O Si O O O O O O Si Si Si O O O O O O Hf O O O Hf O Hf O O Hf Hf O Hf O O O O Hf O Hf Hf O O O O O O O O O O O O O O O O Hf O O Hf Hf O Hf O O O O Hf Hf Hf O Hf Hf Hf Hf O O O O O O Hf O O O O Hf Hf O O Hf O Ti O O O Ti O O Te O Ti Ti O O O O O Ti O Te O Ti O O", "tags": "010000111110011101010010010000100010011011011011111011111011000100110000112111222221222122211122112221212111111212222112121212211211222112112121111111111111111111111111", "positions_angstrom": [[1.488, 1.186, 6.867], [4.434, 9.893, 10.444], [5.208, 3.607, 6.211], [2.001, 6.512, 8.432], [0.108, 1.765, 7.561], [2.524, 10.424, 6.641], [8.854, 7.279, 12.56], [10.31, 2.954, 10.19], [1.897, 6.2, 16.042], [2.684, 0.912, 11.765], [6.544, 3.791, 14.187], [10.142, 4.735, 7.861], [2.964, 9.984, 8.159], [9.474, 9.448, 10.638], [2.958, 6.011, 11.905], [6.299, 2.186, 12.117], [0.076, 7.246, 5.067], [7.24, 8.858, 10.984], [6.92, 10.474, 6.079], [4.314, 9.924, 13.227], [5.449, 0.636, 6.413], [6.545, 5.991, 6.352], [4.153, 4.998, 11.49], [3.738, 6.014, 6.076], [5.057, 3.62, 7.827], [6.727, 3.78, 9.75], [7.717, 6.801, 5.596], [5.443, 2.107, 5.734], [2.614, 6.814, 5.243], [1.752, 9.341, 5.709], [2.41, 7.298, 9.731], [5.653, 4.68, 8.89], [9.348, 0.839, 7.052], [1.266, 7.563, 7.435], [7.56, 0.839, 9.921], [9.539, 5.99, 7.04], [3.376, 6.123, 7.661], [2.54, 8.721, 11.9], [6.787, 7.492, 15.822], [9.103, 8.836, 6.182], [3.524, 10.012, 11.829], [0.004, 1.705, 9.158], [10.342, 3.314, 7.081], [3.704, 3.442, 11.492], [5.704, 5.227, 14.132], [9.23, 7.217, 5.996], [2.79, 2.251, 10.846], [5.974, 2.296, 13.691], [4.663, 5.332, 9.983], [9.582, 4.18, 9.326], [0.88, 7.464, 16.088], [4.172, 0.146, 9.038], [2.133, 7.28, 11.3], [6.72, 6.347, 14.658], [-0.271, 1.952, 14.403], [8.679, 9.782, 13.179], [8.629, 8.765, 11.915], [7.96, 9.428, 8.276], [3.512, 1.647, 9.502], [9.154, 2.698, 11.316], [6.523, 4.466, 5.785], [3.907, 4.44, 5.648], [3.986, 0.092, 5.893], [8.043, 9.783, 9.855], [1.427, 7.761, 5.819], [8.323, 10.082, 6.85], [5.323, 5.293, 12.571], [0.565, 7.044, 11.542], [5.176, 6.732, 5.885], [1.083, 5.178, 8.472], [6.45, 5.825, 8.003], [5.37, 0.556, 8.033], [7.04, 0.697, 19.588], [3.456, 7.418, 18.022], [7.04, 3.27, 21.91], [8.784, 4.707, 20.059], [8.654, 3.189, 14.523], [1.924, 4.635, 19.974], [7.041, 7.05, 23.289], [0.045, 5.804, 21.708], [3.54, 3.275, 21.92], [5.291, 4.386, 22.193], [3.539, 7.053, 23.295], [0.121, -0.6, 18.22], [5.291, -0.858, 22.202], [0.041, 3.274, 21.919], [8.79, 0.505, 23.682], [3.532, 2.178, 18.079], [1.79, 0.509, 23.689], [3.54, 1.805, 23.313], [5.291, 0.507, 23.679], [-0.028, 6.066, 19.514], [7.06, 5.978, 19.638], [0.023, 2.152, 18.012], [1.791, 8.202, 23.726], [1.79, 2.954, 23.732], [7.019, 4.678, 18.162], [1.674, 7.189, 19.761], [8.787, 2.95, 23.731], [0.043, 8.528, 21.909], [3.533, 0.556, 21.726], [8.864, 10.089, 16.187], [1.789, 5.759, 23.673], [3.617, -0.658, 18.258], [7.039, 0.552, 21.724], [5.234, 2.887, 16.371], [1.83, -0.553, 20.103], [5.232, 4.694, 20.046], [1.736, 8.858, 16.237], [5.381, 3.317, 18.33], [5.314, 1.91, 19.867], [3.528, 5.804, 21.709], [8.85, 8.827, 17.96], [0.042, 7.052, 23.294], [5.293, 8.198, 23.721], [1.791, -0.852, 22.207], [7.041, 8.524, 21.903], [5.579, 7.335, 16.922], [7.209, 1.481, 14.437], [3.539, 8.529, 21.909], [1.834, 8.742, 18.439], [0.04, 1.805, 23.314], [3.561, 0.834, 19.658], [8.792, 5.755, 23.661], [-0.013, 0.829, 19.647], [8.79, 4.385, 22.193], [1.79, 4.392, 22.198], [3.519, 5.978, 19.554], [5.264, -0.629, 20.076], [5.294, 2.951, 23.732], [4.439, 5.186, 15.124], [8.792, 3.55, 16.318], [5.289, 5.758, 23.66], [0.042, 0.557, 21.727], [7.04, 1.803, 23.31], [7.082, 2.09, 18.102], [8.706, 7.191, 19.344], [8.789, 8.195, 23.719], [1.94, 2.584, 16.152], [8.758, 3.361, 18.338], [8.792, -0.858, 22.202], [2.135, 0.486, 14.599], [7.039, 5.798, 21.705], [1.734, 3.324, 18.32], [5.414, 7.247, 19.618], [7.857, 10.177, 14.753], [1.758, 1.956, 19.829], [8.786, 1.937, 19.882], [0.073, 4.654, 18.169], [3.73, 6.438, 16.284], [6.849, 9.535, 18.171], [8.139, 7.462, 16.664], [0.743, 1.092, 15.726], [4.449, 2.122, 14.062], [7.419, 2.431, 10.724], [3.872, 1.95, 15.838], [6.628, 8.911, 15.009], [1.331, 3.04, 10.769], [9.064, 4.86, 13.572], [8.753, -0.594, 19.957], [10.347, 7.511, 14.835], [3.483, 9.594, 14.859], [3.825, 7.826, 15.09], [-0.158, 6.28, 13.265], [3.674, 4.824, 17.883], [5.152, 8.676, 18.45], [4.397, 0.182, 15.968], [0.177, 7.441, 17.603]]}, "run_times": ["melt and quench of 2 cells with the learned potential PET-MAD, 64 runs (168 atoms): 2,744 to 5,994 s each on 4 vCPUs (AMD EPYC, Intel Xeon).", "r²SCAN relaxation, 128 runs (168 atoms): 97 to 1,153 s each on 16 vCPUs (AMD EPYC, Intel Xeon).", "HSE06 single point, 4 runs (168 atoms): 422 to 689 s each on 16 vCPUs (AMD EPYC, Intel Xeon)."]}